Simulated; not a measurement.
{"material": "amorphous SiO₂/largely crystalline HfO₂ with an oxide layer of 75% W and 25% Ge", "family": "dipole layers between amorphous silica and largely crystalline hafnia", "design": {"dopant": "W", "codopant": "Ge", "share": 25}, "added_cations_1e14_per_cm2": {"Ge": 1.81, "W": 5.44}, "method": "Learned potentials made this structure. NEP89 quenched the two films, and PET-MAD relaxed them, and then, with every mass set to 25 u, melted the middle of the stack at 5000 K, held it at 3200 K for 4.5 ps, cooled it to 1400 K in 9 ps and then to 100 K, and relaxed it. r²SCAN at 500 eV (PAW, Γ point, dipole correction) then relaxed it for up to 12 steps, towards 0.12 eV/Å. Atoms tagged 0 stayed where the potentials put them, and those tagged 2 moved as one body. The undoped stacks' and crystalline oxides' values were calculated beforehand in the DFT code, with the same PAW files. A threshold shift is the vacuum step of a blank, which is the same stack with a layer of HfO₂, less this stack's.", "check_against_measurements": "This method missed its check: for six elements, differences between mean shifts were 0.32 V off, where 0.25 was allowed and predicting no change gives 0.44. That supports a large change's direction, and not its size. The other quantities are unchecked. No measured shift was compared for Ge. No measured shift was compared for W.", "limits": "There is no silicon channel, gate metal or fixed charge, and the layer was put at the interface by hand. The potentials have no explicit long-range electrostatics. PET-MAD's energies favour large dipoles more than r²SCAN's do, so it probably exaggerates differences between layers. The slab's free faces can set its gap. The melt's height is fixed by an assumed volume for each oxide, which the added thickness mostly repeats.", "note": "This is one small glass. Its step scatters from glass to glass by 0.6 to 1.2 V, depending on the layer, so only the mean of many is a prediction. A state's shares are as the DFT code divides it among the atoms, and another division would give other shares.", "zero_of_the_shifts": "The blank only adds HfO₂ to HfO₂, which should shift nothing, yet its vacuum step lies 0.26 ± 0.05 V from that of the stack with no layer, for an unknown cause. So the zero of these shifts is unsure by about that much, and those from the blank were mostly more negative than the measured ones.", "threshold_shift_of_all_cells_V": {"mean": -0.291, "standard_error": 0.09, "cells": 120, "mean_from_the_stack_with_no_layer": -0.028}, "r2SCAN": {"vacuum_step_hafnia_less_silica_eV": -0.991, "slab_gap_eV": 2.777, "highest_filled_state_shares": {"O": 0.95, "Si": 0.0, "Hf": 0.05, "W": 0.0, "Ge": 0.0}, "lowest_empty_state_shares": {"O": 0.4, "Si": 0.0, "Hf": 0.02, "W": 0.57, "Ge": 0.02}, "threshold_shift_V": -0.579, "largest_force_left_eV_per_angstrom": 0.107, "dopants": {"Ge": {"effective_coordination_number": 4.42, "oxygen_bond_angstrom": 1.791, "share_of_its_oxygens_on_Si": 0.33, "share_of_its_oxygens_on_Hf": 0.22}, "W": {"effective_coordination_number": 4.28, "oxygen_bond_angstrom": 1.819, "share_of_its_oxygens_on_Si": 0.04, "share_of_its_oxygens_on_Hf": 0.46}}, "Si_O_Si_bridges": 46, "oxygens_on_one_Si": 4, "O_O_bonds": 0}, "structure_from_the_learned_potentials": {"cell_angstrom": [10.5, 10.5, 30.0], "elements": "O Si Si O O Si Si O O Si O O O O O O Si Si O O O O O Si O O O O O Si O O Si Si Si O O O O O Si O Si O O Si O Si O O O O O O Si Si Si O Si O Si O O O O O Si Si Si O O O O O O O Hf O O Hf Hf O Hf O Hf O O Hf O O O Hf O O Hf O Hf O O Hf O O O O Hf O O O Hf Hf O O O Hf O Hf O Hf O O O Hf O Hf O Hf O O O Hf O O Hf O O Hf O Hf O O O Hf O O W O O W O W Ge O O O Ge O O W O O O O O O O O O O O O O O W W", "tags": "011101101001001000001100111100000101100011010011010001100011010011011000122121121211212112122221111211222212211222212111211221121211122122112122111111111111111111111111111111", "positions_angstrom": [[3.617, 1.126, 7.215], [0.144, 0.769, 11.614], [7.712, 0.725, 11.526], [7.896, 1.023, 9.94], [2.63, 7.328, 5.388], [6.913, 5.613, 11.397], [2.937, 1.426, 11.299], [6.095, 4.151, 5.625], [7.086, 6.942, 12.34], [1.507, 3.139, 6.011], [9.418, 0.23, 5.842], [2.173, 8.477, 9.828], [2.141, 4.634, 5.772], [0.182, 6.115, 5.834], [5.988, 2.905, 10.006], [10.441, 2.784, 5.679], [6.279, 2.517, 5.815], [1.749, 6.162, 6.164], [7.219, 9.412, 6.694], [8.988, 1.961, 7.765], [3.195, 10.338, 11.572], [9.162, 1.102, 12.207], [2.459, 2.173, 5.114], [8.832, 9.543, 6.795], [1.839, 5.238, 13.237], [4.654, 8.371, 10.87], [8.901, 7.845, 10.693], [2.586, 7.672, 12.177], [9.32, 8.074, 6.398], [2.61, 7.685, 8.484], [4.846, 8.746, 6.155], [6.202, 2.205, 7.414], [6.778, 5.261, 6.616], [7.945, 8.282, 11.973], [9.443, 6.507, 6.77], [10.486, 0.914, 9.991], [6.597, 1.684, 12.192], [1.699, 2.822, 7.606], [9.465, 6.393, 8.402], [7.808, 2.2, 5.364], [10.303, 8.883, 13.484], [5.902, 6.103, 10.247], [3.26, 8.761, 5.931], [0.418, 6.128, 10.725], [5.09, 1.649, 5.099], [9.194, 1.832, 6.14], [2.864, 1.628, 9.699], [3.116, 8.787, 11.136], [9.324, 9.931, 8.293], [8.365, 5.314, 10.678], [3.969, 6.852, 8.797], [2.619, 8.9, 7.409], [6.53, 4.688, 8.115], [0.444, 9.78, 12.268], [5.674, 2.864, 11.583], [3.077, 2.262, 8.242], [6.088, 8.315, 7.061], [6.265, 6.781, 6.571], [9.42, 6.42, 10.058], [1.452, 1.696, 11.95], [3.602, 1.123, 5.584], [4.111, 2.43, 11.863], [8.343, 5.433, 6.271], [1.749, 6.509, 7.772], [7.208, 9.673, 11.591], [8.719, 8.729, 13.311], [5.746, 3.326, 8.492], [9.192, 0.884, 8.989], [5.174, 7.403, 9.701], [5.972, 8.356, 8.694], [3.092, 10.142, 5.081], [4.138, 3.494, 8.342], [6.62, 8.092, 19.238], [0.336, 7.93, 22.895], [0.385, 9.681, 24.85], [9.421, 9.62, 21.031], [1.75, 9.68, 23.375], [7.596, 3.416, 14.931], [1.433, 6.121, 21.255], [6.999, 2.673, 23.394], [10.46, 7.8, 20.795], [5.588, 0.928, 22.905], [8.013, 2.477, 19.608], [9.118, 7.884, 19.266], [9.591, 4.424, 24.486], [7.506, 2.706, 17.351], [8.443, 9.677, 24.915], [0.083, 4.401, 20.777], [4.293, 2.93, 17.539], [8.111, 4.423, 23.107], [3.587, 4.462, 19.283], [6.999, 6.174, 23.393], [3.186, 9.678, 24.91], [8.445, 6.177, 24.915], [1.75, 2.679, 23.372], [6.734, 9.647, 21.264], [2.728, 6.374, 19.568], [6.648, 6.272, 21.221], [1.0, 5.256, 18.917], [7.002, 9.675, 23.389], [4.136, 9.833, 20.875], [1.442, 9.625, 21.247], [5.629, 2.673, 24.866], [5.584, 4.422, 22.907], [1.749, 6.18, 23.375], [2.865, 7.93, 23.091], [9.48, 2.657, 21.112], [8.114, 7.925, 23.102], [9.589, 7.926, 24.485], [5.419, 4.538, 20.744], [3.612, 4.474, 15.472], [5.585, 7.919, 22.907], [8.444, 2.673, 24.919], [9.591, 0.926, 24.484], [5.63, 6.171, 24.866], [2.517, 9.599, 19.485], [0.334, 4.428, 22.894], [5.464, 0.859, 20.846], [7.211, 4.316, 19.692], [9.272, 0.865, 19.253], [0.386, 2.679, 24.851], [2.835, 2.508, 19.37], [6.766, 2.541, 21.311], [4.332, 4.427, 24.487], [5.629, 9.675, 24.856], [5.283, 8.011, 20.756], [4.169, 6.22, 21.027], [2.868, 0.927, 23.089], [3.336, 6.126, 17.37], [4.333, 7.926, 24.487], [9.337, 5.98, 20.78], [8.789, 9.629, 17.368], [0.036, 0.855, 20.825], [2.864, 4.432, 23.091], [0.385, 6.177, 24.852], [8.066, 9.637, 19.46], [0.339, 0.933, 22.893], [4.334, 0.926, 24.486], [3.85, 8.029, 19.233], [1.632, 2.989, 21.018], [8.116, 0.926, 23.099], [7.755, 6.349, 19.357], [3.187, 2.678, 24.902], [3.187, 6.18, 24.907], [4.584, 4.848, 17.448], [5.272, 2.043, 15.23], [4.357, 2.562, 20.662], [2.387, 5.652, 14.989], [1.037, 5.554, 16.231], [4.473, 1.093, 16.812], [1.247, 6.569, 12.21], [3.35, 0.219, 15.885], [0.155, 9.448, 14.947], [9.723, 3.636, 18.849], [7.811, 4.362, 16.524], [1.354, 7.905, 19.377], [8.256, 5.737, 17.491], [0.363, 4.193, 17.499], [6.209, 4.327, 12.12], [1.553, 0.96, 19.528], [3.856, 0.697, 18.576], [1.254, 9.768, 17.634], [10.231, 1.352, 16.466], [0.266, 7.328, 13.42], [6.106, 0.349, 16.813], [6.014, 4.886, 16.324], [3.066, 7.202, 14.896], [9.608, 3.97, 16.216], [6.738, 0.858, 19.315], [1.645, 2.987, 17.532], [7.879, 0.616, 14.724], [5.598, 5.664, 18.708], [10.333, 10.155, 16.645], [7.052, 1.807, 15.621]]}, "structure_after_r2SCAN": {"cell_angstrom": [10.5, 10.5, 30.0], "elements": "O Si Si O O Si Si O O Si O O O O O O Si Si O O O O O Si O O O O O Si O O Si Si Si O O O O O Si O Si O O Si O Si O O O O O O Si Si Si O Si O Si O O O O O Si Si Si O O O O O O O Hf O O Hf Hf O Hf O Hf O O Hf O O O Hf O O Hf O Hf O O Hf O O O O Hf O O O Hf Hf O O O Hf O Hf O Hf O O O Hf O Hf O Hf O O O Hf O O Hf O O Hf O Hf O O O Hf O O W O O W O W Ge O O O Ge O O W O O O O O O O O O O O O O O W W", "tags": "011101101001001000001100111100000101100011010011010001100011010011011000122121121211212112122221111211222212211222212111211221121211122122112122111111111111111111111111111111", "positions_angstrom": [[3.617, 1.126, 7.215], [0.143, 0.775, 11.593], [7.712, 0.718, 11.516], [7.892, 1.018, 9.929], [2.63, 7.328, 5.388], [6.921, 5.609, 11.395], [2.936, 1.432, 11.296], [6.095, 4.151, 5.625], [7.099, 6.933, 12.344], [1.507, 3.139, 6.011], [9.418, 0.23, 5.842], [2.176, 8.484, 9.823], [2.141, 4.634, 5.772], [0.182, 6.115, 5.834], [5.992, 2.904, 10.003], [10.441, 2.784, 5.679], [6.279, 2.517, 5.815], [1.749, 6.162, 6.164], [7.219, 9.412, 6.694], [8.988, 1.961, 7.765], [3.2, 10.346, 11.566], [9.162, 1.102, 12.189], [2.459, 2.173, 5.114], [8.832, 9.543, 6.795], [1.895, 5.29, 13.27], [4.65, 8.366, 10.868], [8.906, 7.836, 10.694], [2.581, 7.691, 12.174], [9.32, 8.074, 6.398], [2.61, 7.685, 8.484], [4.846, 8.746, 6.155], [6.202, 2.205, 7.414], [6.778, 5.261, 6.616], [7.946, 8.277, 11.968], [9.443, 6.507, 6.77], [10.486, 0.936, 9.975], [6.595, 1.678, 12.177], [1.699, 2.822, 7.606], [9.465, 6.393, 8.402], [7.808, 2.2, 5.364], [10.302, 8.892, 13.446], [5.908, 6.108, 10.25], [3.26, 8.761, 5.931], [0.428, 6.122, 10.73], [5.09, 1.649, 5.099], [9.194, 1.832, 6.14], [2.861, 1.628, 9.696], [3.116, 8.796, 11.133], [9.324, 9.931, 8.293], [8.368, 5.309, 10.67], [3.969, 6.852, 8.797], [2.619, 8.9, 7.409], [6.53, 4.688, 8.115], [0.434, 9.774, 12.216], [5.676, 2.864, 11.578], [3.077, 2.262, 8.242], [6.088, 8.315, 7.061], [6.265, 6.781, 6.571], [9.431, 6.412, 10.059], [1.451, 1.697, 11.944], [3.602, 1.123, 5.584], [4.111, 2.436, 11.852], [8.343, 5.433, 6.271], [1.749, 6.509, 7.772], [7.21, 9.667, 11.575], [8.716, 8.744, 13.301], [5.746, 3.326, 8.492], [9.189, 0.884, 8.985], [5.175, 7.403, 9.701], [5.972, 8.356, 8.694], [3.092, 10.142, 5.081], [4.138, 3.494, 8.342], [6.675, 8.112, 19.195], [0.381, 7.943, 22.852], [0.43, 9.694, 24.807], [9.473, 9.636, 20.981], [1.796, 9.692, 23.332], [7.694, 3.41, 14.865], [1.482, 6.143, 21.213], [7.045, 2.686, 23.35], [10.514, 7.812, 20.748], [5.634, 0.94, 22.862], [8.063, 2.494, 19.555], [9.17, 7.891, 19.223], [9.636, 4.437, 24.442], [7.583, 2.708, 17.297], [8.489, 9.69, 24.872], [0.132, 4.412, 20.743], [4.36, 2.951, 17.458], [8.156, 4.436, 23.064], [3.667, 4.481, 19.201], [7.045, 6.187, 23.35], [3.232, 9.69, 24.866], [8.49, 6.19, 24.872], [1.796, 2.692, 23.329], [6.782, 9.66, 21.221], [2.782, 6.384, 19.527], [6.697, 6.282, 21.163], [1.041, 5.288, 18.885], [7.048, 9.688, 23.346], [4.188, 9.861, 20.805], [1.487, 9.634, 21.197], [5.675, 2.686, 24.823], [5.629, 4.435, 22.864], [1.795, 6.192, 23.332], [2.911, 7.943, 23.048], [9.522, 2.674, 21.072], [8.159, 7.938, 23.059], [9.635, 7.939, 24.442], [5.463, 4.543, 20.702], [3.751, 4.596, 15.408], [5.63, 7.931, 22.863], [8.489, 2.686, 24.876], [9.637, 0.939, 24.441], [5.676, 6.184, 24.823], [2.564, 9.612, 19.434], [0.379, 4.441, 22.85], [5.528, 0.872, 20.807], [7.211, 4.319, 19.612], [9.329, 0.884, 19.21], [0.432, 2.692, 24.808], [2.888, 2.525, 19.309], [6.818, 2.554, 21.266], [4.378, 4.44, 24.444], [5.674, 9.688, 24.813], [5.334, 8.028, 20.708], [4.222, 6.218, 20.978], [2.913, 0.94, 23.046], [3.363, 6.14, 17.308], [4.378, 7.939, 24.444], [9.381, 5.98, 20.724], [8.862, 9.646, 17.328], [0.084, 0.873, 20.781], [2.909, 4.444, 23.048], [0.431, 6.19, 24.808], [8.129, 9.65, 19.412], [0.384, 0.946, 22.85], [4.379, 0.939, 24.443], [3.9, 8.036, 19.194], [1.692, 3.023, 20.958], [8.162, 0.938, 23.056], [7.801, 6.362, 19.311], [3.232, 2.691, 24.859], [3.232, 6.193, 24.863], [4.646, 4.879, 17.372], [5.337, 2.06, 15.156], [4.404, 2.567, 20.596], [2.455, 5.75, 15.015], [1.056, 5.601, 16.189], [4.532, 1.109, 16.744], [1.258, 6.574, 12.216], [3.419, 0.241, 15.805], [0.187, 9.478, 14.89], [9.784, 3.64, 18.808], [7.889, 4.361, 16.488], [1.406, 7.918, 19.329], [8.369, 5.724, 17.463], [0.405, 4.239, 17.462], [6.213, 4.324, 12.114], [1.616, 0.98, 19.5], [3.892, 0.717, 18.487], [1.328, 9.784, 17.58], [10.304, 1.367, 16.411], [0.245, 7.334, 13.389], [6.172, 0.377, 16.764], [6.116, 4.869, 16.276], [3.033, 7.34, 14.903], [9.668, 3.959, 16.17], [6.794, 0.871, 19.269], [1.711, 3.056, 17.486], [7.894, 0.622, 14.643], [5.643, 5.733, 18.615], [10.401, 10.171, 16.597], [7.11, 1.826, 15.553]]}, "run_times": ["melt and quench of 2 cells with the learned potential PET-MAD, 64 runs (174 atoms): 2,269 to 6,109 s each on 4 vCPUs (AMD EPYC, Intel Xeon).", "r²SCAN relaxation, 127 runs (174 atoms): 127 to 1,361 s each on 16 vCPUs (AMD EPYC, Intel Xeon).", "HSE06 single point, 4 runs (174 atoms): 421 to 807 s each on 16 vCPUs (AMD EPYC, Intel Xeon)."]}